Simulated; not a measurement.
{"formula": "PuIBrCl", "space_group": "Imm2", "property": "band gap", "method": {"name": "HSE06, without phonons or spin–orbit coupling", "program": "dft", "known_error": "We have no test on such magnets, and in our tests on four magnetic dioxides of actinides HSE06 missed the measured gap by 0.3 eV on average."}, "notes": ["The least direct gap is taken within one spin.", "HSE06's band edges were sought on its k-mesh, at points where the ground state's bands lie at or near their edges, and where its own levels pointed to a narrower gap. So a place that symmetry doesn't fix is usually taken from those bands, and is only rough.", "Spin–orbit coupling, which is left out, splits a partly filled f shell, and may change this gap markedly.", "Coordinates of k are in the reciprocal axes of the conventional cell.", "The remaining notes are on the crystal's structure and ground state.", "A partly filled 5f shell has several states in r²SCAN, and a calculation can end in one that is up to 0.1 eV per atom above the lowest, with another gap and another ranking of the magnetic orders.", "r²SCAN puts the filled 5f levels of plutonium too high and the empty ones too low, so the real gap may be much wider than r²SCAN's, as it was by 1.5 to 2 eV in our tests of three dioxides.", "r²SCAN+rVV10 can choose the wrong magnetic order, or give one to a crystal that really has none."], "caution": "The crystal's structure or ground state is in some doubt; see the notes after the results.", "values": {"band_gap_eV": 2.7, "gap_type": "indirect", "valence_top_at": "Γ", "conduction_bottom_at": "near k = (0.33, 0.5, 0)", "least_direct_gap_eV": 3.18, "least_direct_gap_at": "Γ", "band_gap_with_spin_orbit_eV": null}, "structure": {"cell": {"a": 4.376, "b": 5.452, "c": 12.308}, "sites": [["Pu", "2a", 0, 0, 0], ["I", "2b", 0, 0.5, 0.3218], ["Br", "2b", 0, 0.5, 0.6512], ["Cl", "2b", 0, 0.5, -0.0052]], "relaxed_in": "r²SCAN+rVV10", "starting_structure": "a calculated one from the Alexandria database"}, "ground_state": {"method": "r²SCAN+rVV10", "program": "dft", "energy_above_hull_meV_per_atom": 64, "band_gap_eV": 0.78, "band_gap_with_spin_orbit_eV": 0.68, "magnetic_order": "ferromagnetic", "kind_of_order_is_decided_in_this_method": false}, "notes_on_the_results": {"notes": ["Both edges belong to the majority spin.", "HSE06 with spin–orbit coupling isn't set up here for magnets. The change that the coupling makes in r²SCAN+rVV10 would leave a gap of 2.60 eV, but what it does to this partly filled shell there needn't hold in HSE06.", "The remaining notes are on the crystal's structure and ground state.", "The ground state's moments on plutonium are the spins alone, without the orbital moments that spin–orbit coupling brings. The real moments on plutonium, and their order, may be quite different, or they may vanish.", "The magnetic order is undecided, since the lowest states are too close to rank with confidence."]}, "run_times": {"this_property": ["HSE06 single point with band energies, 2 runs (4 atoms, 48 k-points, bands at 4 k-points, spin-polarised): 1.8 to 7.6 min each on 16 vCPUs (Intel Xeon).", "PBEsol+U single point, 2 runs (4 atoms, 32 k-points, spin-polarised): 11 to 12 s each on 4 vCPUs (Intel Xeon).", "PBEsol+U search for the lowest filling of the orbitals (4 atoms, 32 k-points, spin-polarised, light settings): 80 s on 4 vCPUs (Intel Xeon).", "Together these used 2.6 vCPU-hours."]}}